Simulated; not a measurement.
{"formula": "Cu2FeBr6", "space_group": "C2/c", "property": "magnetic ground state among collinear orders", "method": {"name": "r²SCAN+U+rVV10 (U = 2.5 eV on Fe)", "program": "dft", "known_error": "On oxides and halides with a U in our tests, it told rightly whether a magnet has a net moment or is an antiferromagnet in 158 of 184, missed measured ordered moments by 0.3 μB on average, and gave an order to 10 of 11 that really have none. Its competing phases and elements may have used any of our builds. Put on one zero, their energies agreed within 0.13 meV per atom in nine of ten, but about one magnetic run in fifty ended in another state."}, "notes": ["The moments are spins alone, and a site's is that within a sphere whose radius is about 0.4 of its atom's shortest bond.", "A label such as Br1 counts that element's sites, in the structure's order.", "r²SCAN binds monovalent Cu in halides too weakly against divalent Cu and the metal, by 0.3 to 0.5 eV for each Cu atom in our tests against measurement. So it makes the real CuCl, CuBr and CuI unstable, and halides with less Cu too stable."], "caution": "Some of these results are doubtful; see the notes after them.", "values": {"magnetic_order": "ferrimagnetic", "kind_of_order_is_decided_in_this_method": false, "net_moment_μB_per_formula_unit": 1.0, "magnetisation_T": 0.047, "site_moments_μB": {"Cu": 0.31, "Fe": [3.84, -3.84], "Br1": [0.13, -0.13], "Br2": [0.14, -0.09], "Br3": 0.09}, "spin_polarisation_at_fermi_level_percent": -100, "whole_band_gap_of_the_insulating_spin_eV": 1.12, "list_of_orders": [{"order": "the ground state's order (spins opposed in none of the Cu–Cu pairs at 3.79 Å, half of the Cu–Fe pairs at 3.95 Å, half at 4.07 Å and none of the Cu–Cu pairs at 4.64 Å)", "energy_meV_per_magnetic_atom": -5.2}, {"order": "spins opposed in none of the Cu–Cu pairs at 3.79 Å, half of the Cu–Fe pairs at 3.95 Å, half at 4.07 Å and all of the Cu–Cu pairs at 4.64 Å", "energy_meV_per_magnetic_atom": -4.4}, {"order": "spins opposed in none of the Cu–Cu pairs at 3.79 Å, all of the Cu–Fe pairs at 3.95 Å, none at 4.07 Å and none of the Cu–Cu pairs at 4.64 Å", "energy_meV_per_magnetic_atom": -3.8}, {"order": "Cu opposed to Fe (spins opposed in none of the Cu–Cu pairs at 3.79 Å, all of the Cu–Fe pairs at 3.95 Å, all at 4.07 Å and none of the Cu–Cu pairs at 4.64 Å)", "energy_meV_per_magnetic_atom": -3.2}, {"order": "parallel spins", "energy_meV_per_magnetic_atom": 0}, {"order": "spins opposed in all of the Cu–Cu pairs at 3.79 Å, half of the Cu–Fe pairs at 3.95 Å, half at 4.07 Å and all of the Cu–Cu pairs at 4.64 Å", "energy_meV_per_magnetic_atom": 25}]}, "structure": {"cell": {"a": 13.367, "b": 14.344, "c": 6.017, "beta": 119.69}, "sites": [["Cu", "8f", 0.1888, 0.0803, 0.3308], ["Fe", "4e", 0, 0.3134, 0.25], ["Br", "8f", 0.114, 0.4074, 0.6138], ["Br", "8f", 0.1219, 0.2317, 0.1338], ["Br", "8f", 0.1416, 0.0728, 0.6592]], "relaxed_in": "r²SCAN+U+rVV10 (U = 2.5 eV on Fe)", "starting_structure": "a calculated one from the Alexandria database"}, "ground_state": {"method": "r²SCAN+U+rVV10", "program": "dft", "energy_above_hull_meV_per_atom": 92}, "notes_on_the_results": {"notes": ["By their coarse meshes of k-points, the list's energies can be several meV off.", "The polarisation is averaged over about 0.1 eV, and is negative since it favours the minority spin.", "The crystal's relaxation moved far from the starting structure.", "The magnetic order is undecided, since the lowest states are too close to rank with confidence. One of them has opposed spins and no net moment, and the values are for another. Spins are parallel out to 3.79 Å, and opposed in half of the Cu–Fe pairs at 3.95 Å and in half at 4.07 Å.", "This is the lowest state found from 26 collinear starts. The list's distances and energies, per Cu or Fe atom, are from rougher runs with fewer k-points, on the structure relaxed from parallel spins. With the full k-points, and relaxed only where that promised a gain, this state lies 5.2 meV per Cu or Fe atom below parallel spins. Relaxing this order promised next to no gain, so its structure is the one to which the parallel start relaxed. The list leaves out further states, from −3.8 up.", "The electrons with a U may settle in several states, and this is the lowest that a search found in this cell.", "It is a half-metal, with its gap in the majority spin.", "The crystal comes out as a metal with its U, which suits insulators: a U favours moments, and an order of charges or orbitals that would open a gap can be missed."]}}